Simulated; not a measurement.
{"formula": "CsRbAuBr", "space_group": "R3m", "property": "Bader charges", "method": {"name": "r²SCAN+rVV10, with Bader's analysis of the density", "program": "our DFT code", "known_error": "In our tests on over 100 crystals, our DFT code's and VASP's mean charges of an element differed by 0.01 e in the median, and by about 0.3 e at most, in perchlorates, where our DFT code's match a calculation with all the electrons."}, "notes": ["A Bader charge is not an oxidation state: in a salt it's usually smaller, and in an alloy it also counts how the atoms share the space.", "Our own script averages the atoms' charges, and gives any maximum of the density on a bond between two like atoms of a non-metal or metalloid to those atoms.", "The values leave out spin–orbit coupling.", "The remaining notes are on the crystal's structure and ground state.", "In our tests on compounds of Rh, Ir, Pd, Pt or Au with oxygen or a halogen, the gap in r²SCAN+rVV10 was typically 30 to 50% narrower than HSE06's, which may itself be too wide."], "values": {"mean_charges_e": {"Cs": 0.8, "Rb": 0.82, "Au": -0.79, "Br": -0.83}, "mean_basin_volumes_Å3": {"Cs": 40.1, "Rb": 29.8, "Au": 51.9, "Br": 48.4}}, "structure": {"cell": {"a": 4.928, "c": 24.638}, "sites": [["Cs", "3a", 0, 0, 0], ["Rb", "3a", 0, 0, 0.4994], ["Au", "3a", 0, 0, 0.2463], ["Br", "3a", 0, 0, 0.7554]], "relaxed_in": "r²SCAN+rVV10", "starting_structure": "a calculated one from the Alexandria database"}, "ground_state": {"method": "r²SCAN+rVV10", "program": "our DFT code", "energy_above_hull_meV_per_atom": 74, "magnetic_order": "none"}, "run_times": {"this_property": ["Our DFT code, r²SCAN+rVV10 single point with Bader charges (4 atoms, 256 k-points): 23 s on 4 vCPUs (Intel Xeon)."]}}